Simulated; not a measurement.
{"material": "amorphous Si₈₈Al₁₂ oxide", "family": "silicate, aluminate and oxynitride glasses", "design": {"Al": 12, "Mg": 0, "Sr": 0, "La": 0, "Y": 0, "Sc": 0, "Ta": 0, "Ti": 0, "nitrogen": 0}, "nominal_atomic_percent": {"Si": 29.93, "Al": 4.08, "O": 65.99}, "method": "A learned potential (a NEP fitted to r²SCAN) cooled 16 melts of about 400 atoms from 4080 K at 7 K/ps in LAMMPS. Anions were kept from pairing in the melts, and any percentage of N in the name is of the anions. The densities and neighbours are the potential's, at 300 K, over the 16 that stayed amorphous. The mean coordination counts the anions around a cation, which lie within 2.4 Å of Al and 2.1 Å of Si. The neighbours are counted in the same way. The rest are means over small cells, which the potential quenched faster. r²SCAN in the DFT code relaxed the atoms without spin, in a cell whose volume the potential had set, and HSE06 was run on the result. A gap lies between a cell's highest filled and lowest empty levels at Γ, so tail and defect states count. The formation energy is from the elements' crystals and O₂ and N₂ molecules, with no correction. The quench is many orders of magnitude faster than any real melt's, and the glass has no hydrogen or pores, so a deposited film may be denser or lighter. This composition may crystallise or unmix when it is really melted.", "check_against_measurements": {"summary": "This method's density was compared with 56 measurements on bulk silicate, aluminate and oxynitride glasses, of which 23 were new after the potential's last refit. It was 4% low on average and 11% low at worst, in the only glass with Ta, and a change between two glasses was off by 3.7% (root mean square). Only one glass had Ti, and every one with nitrogen also had Mg, Sr, Sc, Y or La. The number density is the same quantity over the known mean mass, so it has the same errors. No deposited film was compared, and nor was any gap, formation energy or coordination number.", "properties": {"density": {"bar": "met", "least_change_taken_as_resolved": "8%"}, "number density": {"bar": "met", "least_change_taken_as_resolved": "8%"}}}, "density_g_per_cm3": {"mean": 2.227, "standard_error": 0.011}, "atoms_per_nm3": {"mean": 66.828, "standard_error": 0.319}, "mean_coordination": {"mean": 3.996, "standard_error": 0.004}, "formation_energy_ev_per_atom": {"mean": -2.914, "standard_error": 0.004}, "r2scan_gap_ev": {"mean": 4.973, "standard_error": 0.308}, "hse06_gap_ev": {"mean": 6.088, "standard_error": 0.307}, "each_glass_density_g_per_cm3": [2.207, 2.173, 2.296, 2.191, 2.207, 2.303, 2.199, 2.235, 2.213, 2.225, 2.281, 2.206, 2.211, 2.172, 2.219, 2.29], "neighbours": {"Al": {"O": {"number": 3.973, "distance_angstrom": 1.787}}, "Si": {"O": {"number": 3.999, "distance_angstrom": 1.626}}}, "small_cells": {"asked": 6, "relaxed": 6, "with_hse06": 6, "whose_relaxation_ended_early": 0, "with_crystalline_order": 0}, "run_times": ["a learned potential's quench at 7 K/ps in LAMMPS, 4 melts to a run, 4 runs (400 atoms): 4,075 to 4,500 s each on 4 vCPUs (AMD EPYC).", "a learned potential's quench of 6 small cells in LAMMPS (82 atoms): 289 s on 4 vCPUs (AMD EPYC).", "r²SCAN relaxation, 6 runs (80 to 82 atoms): 19 to 47 s each on 16 vCPUs (AMD EPYC, Intel Xeon).", "r²SCAN single point, 6 runs (80 to 82 atoms): 10 to 11 s each on 16 vCPUs (AMD EPYC, Intel Xeon).", "HSE06 single point, 6 runs (80 to 82 atoms): 18 to 24 s each on 16 vCPUs (AMD EPYC)."]}